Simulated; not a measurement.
{"stack_from_the_bottom_up": "Ru(0001) | about 3 B atoms per nm² | Ru(0001)", "subject": "The electrical resistance and the adhesion of a join that holds foreign atoms, such as an etch, a precursor or the air leaves, as at the floor of a via in a chip's wiring.", "series": ["Conductors on both sides of about 3 B atoms per nm² (what changes is the conductor)", "B between two crystals of Ru(0001) (what changes is its amount)", "About 3 foreign atoms per nm² between two crystals of Ru(0001) (what changes is their element)"], "method": {"structure": "Plane-wave PAW r²SCAN in our DFT code, at 0 K, with a smooth cutoff centred on 450 eV and no spin–orbit coupling. The slab has 92 atoms and 57 Å², with vacuum beyond it and a dipole correction. Its crystals share one plane lattice, at which each bulk was relaxed along the normal. Each lead's outer planes keep that bulk's spacing, and the upper ones move as one block. The rest was relaxed with 12 k-points in the plane and 0.2 eV of Gaussian smearing, without spin.", "search": "The learned potentials PET-MAD-XS and PET-MAD proposed forms, in 900 relaxations and short anneals. Those varied each crystal's translation and twin, the foreign atoms' places, and the number of each lead's atoms at its face (by whole formula units), which come from or go to its bulk. 2 of 4 independent searches ended within 0.01 J/m² of PET-MAD's lowest. r²SCAN relaxed 13 forms, and the lowest that kept both leads' crystals whole is given, whose start PET-MAD had put 0.24 J/m² over its own. The faces, their orientation and the repeat were chosen, and the foreign atoms were kept at the join and from forming a gas's molecules, so their loss wasn't tried.", "resistance": "Landauer transmission at zero bias between two semi-infinite perfect crystals, from plane-wave PAW DFT in our DFT code, in r²SCAN, PBEsol and LAK (the meta-GGA of Lebeda, Aschebrock and Kümmel), all on one structure. The junction's potential comes from a slab of 191 atoms, with about 15 Å or more of each crystal, k-points that span 38 Å or more, a Gaussian smearing of 0.1 eV and no search for lower electronic states. Each crystal's potential comes from a bulk run of its own. The plane waves fade out smoothly around 450 eV in r²SCAN, 360 eV in PBEsol and 570 eV in LAK. The conductance per area, G, is averaged over the electrons' energies at 300 K, with the atoms at rest, and is summed over 100 inequivalent k-points in r²SCAN, on a fixed mesh of 14×14. With G₁ and G₂ the perfect crystals' ballistic conductances, the specific resistance is 1/G − (1/G₁ + 1/G₂)/2, a formula that takes the arriving electrons' directions to be randomised. 1 fΩ m² is 10⁻¹⁵ Ω m².", "adhesion": "The work of separation is the least that was found for a cut at the join, with the foreign atoms free to take any place on either face, so a fast crack may need more. The leads' atoms only relax after each such move, though that can rebuild a face. None comes from or goes to the bulk on parting, so the faces keep any vacancies of the join. The potentials relaxed 695 partings, and r²SCAN their best 6. Those came from two independent searches, whose works agreed within 0.01 J/m². They tried other places for the foreign atoms only in cuts that ran among them or within about a plane of the nearest, though then from any depth, and only relaxed the other cuts. Each half keeps the stack's plane lattice, and was shaken and relaxed by r²SCAN, with no other search for reconstructions. The energies are single points with 28 k-points and 0.15 eV of smearing, extrapolated to none, each with a search for lower electronic states, which tries other magnetic orders in r²SCAN only. PBEsol and RPBE use r²SCAN's structures, scaled evenly to their own mean volume of the two leads."}, "checks_and_errors": {"resistance": "This method missed its lab check. On sharp joins of 27 pairs of elemental metals, the main method differed from the resistances measured in cold, mostly sputtered multilayers by a factor of 1.8 on average, with 16 too high, and several off by over threefold. A magnet counted by a quarter of the sum of its two spins' resistances. Without the 4 pairs that mix most in those samples the mean factor was 1.6. Where two pairs' measurements differ by over 75%, it ordered them rightly 83% of the time. Through a layer of h-BN it was many orders of magnitude under the one measurement, whose transferred sheet may not have been in clean contact. We found no usable measurement for a conducting liner, a residue or a compound's join. As a second code, SIESTA with TBtrans repeated 88 of our smaller junctions in PBEsol, on the same structures and by the same formula. Of those, 53 had a liner or residue, and 81 were drawn at random. It gave no result on 2 more. It hadn't finished 2 more. Our DFT code's whole resistance differed from SIESTA's by a median 1.9%, and by at most 17%.", "adhesion": "Works of adhesion missed our lab check, on 12 similar pairs, nearly all with Cu. Clean cells at 0 K differed from the measurements, most of which were made hot, by 99% of their size on average (10 too high).", "our_tests_of_these_stacks": "In 12 stacks, longer leads with refined k-points moved the resistance by under 4%, but by 9% through graphene. In eight, denser k-points moved the work by under 1%. The structure is far less sure. Nearly tied forms have differed twofold in resistance. In ten such joins a repeat of 1.6 to 2 times the area, with nearly the same amount, changed the resistance by a median 11% and by up to 33%. It changed the work by a median 11% and by up to 43%, except that the weakest join's doubled. Those changes include any misses of the searches. In 12 drawn at random, a search of twice the effort from another seed ended over 0.01 J/m² lower twice and higher twice, by up to 0.09 J/m² (about 4% of a typical work). ", "limits": "A join with foreign atoms is in the lowest form that was found with the conductors' faces free to rearrange, and not as a process would leave it. Leads of one conductor are aligned or twinned, so their clean join has no ordinary grain boundary and little or no resistance, whereas two conductors' has its own. The repeat is too small for wide islands. Semilocal functionals can make an oxide or a halide conduct too well."}, "layers_in_r²SCAN": {"lower Ru": {"crystal": "hcp", "surface_cells": 9, "principal_strains_in_the_plane_percent": [0.0, 0.0], "strain_along_the_normal_percent": 0.0}, "B": {"atoms": {"B": 2}, "atoms_per_nm2": 3.5, "range_of_their_heights_A": 0.02}, "upper Ru": {"crystal": "hcp", "surface_cells": 9, "principal_strains_in_the_plane_percent": [0.0, 0.0], "strain_along_the_normal_percent": 0.0, "least_angle_between_its_closest_rows_and_those_of_the_crystal_below_deg": 0}, "the_conductor's_atoms_at_the_join_beyond_two_perfect_faces": 0}, "resistance": {"by_method": {"r²SCAN": {"specific_resistance_fOhm_m2": 0.395, "conductance_per_fOhm_m2": 1.016, "perfect_crystal's_ballistic_conductance_per_fOhm_m2": 1.7, "percent_of_channels_reflected": 40.1, "change_in_the_resistance_on_every_other_k_point_percent": 2.4}, "PBEsol": {"specific_resistance_fOhm_m2": 0.394, "conductance_per_fOhm_m2": 1.015, "perfect_crystal's_ballistic_conductance_per_fOhm_m2": 1.69, "percent_of_channels_reflected": 40.0, "change_in_the_resistance_on_every_other_k_point_percent": 3.0}, "LAK": {"specific_resistance_fOhm_m2": 0.403, "conductance_per_fOhm_m2": 1.011, "perfect_crystal's_ballistic_conductance_per_fOhm_m2": 1.71, "percent_of_channels_reflected": 40.8, "change_in_the_resistance_on_every_other_k_point_percent": 0.8}}, "range_across_methods_as_percent_of_their_mean": 2.3, "what_it_adds_to_a_via_of_10_by_10_nm_in_r²SCAN_ohm": 3.95}, "adhesion": {"the weakest cut": {"work_of_separation_J_m2": {"r²SCAN": 5.25, "PBEsol": 5.67, "RPBE": 4.49}, "B_atoms_on_each_half": {"lower": 1, "upper": 1}, "outer_layers_of_each_relaxed_half_ending_at_its_face": {"lower": "9 Ru / 9 Ru / 1 B", "upper": "9 Ru / 9 Ru / 1 B"}, "work_functions_of_the_parted_faces_in_r²SCAN_eV": {"lower half": 5.23, "upper half": 5.23}}}, "other_low_forms": [{"r²SCAN_energy_over_the_given_form_J_m2": 0.011, "the_conductor's_atoms_at_the_join_beyond_two_perfect_faces": -1, "r²SCAN_specific_resistance_fOhm_m2": 0.178}, {"r²SCAN_energy_over_the_given_form_J_m2": 0.013, "the_conductor's_atoms_at_the_join_beyond_two_perfect_faces": -1, "r²SCAN_specific_resistance_fOhm_m2": 0.179}], "with_copper_for_comparison": {"Cu(111) | about 3 B atoms per nm² | Cu(111)": {"specific_resistance_fOhm_m2": {"r²SCAN": 0.198, "PBEsol": 0.195, "LAK": 0.207}, "work_of_separation_J_m2": {"r²SCAN": 3.02, "PBEsol": 3.2, "RPBE": 2.17}}}, "bonds_and_charges_in_r²SCAN": {"B": {"its_atoms": {"B": {"atoms": 2, "mean_bader_charge_e": -0.12}}, "their_neighbours": {"B-Ru": {"shortest_A": 2.05, "within_2.75_A": {"for_each_atom": 6.0, "mean_A": 2.06}}}, "the_leads'_atoms_that_it_touches_beyond_that_range": {"Ru": {"atoms": 12, "mean_bader_charge_e": 0.01}}}, "the leads' deeper relaxed planes": {"lower Ru": {"Ru": {"atoms": 18, "mean_bader_charge_e": 0.0}}, "upper Ru": {"Ru": {"atoms": 18, "mean_bader_charge_e": 0.0}}}, "net_bader_charge_e_per_nm2": {"B": -0.4}}, "notes": ["From the bottom up, the repeat's layers of atoms around the B are 9 Ru / 9 Ru / 2 B / 9 Ru / 9 Ru, with 2.1, 1.2, 1.2 and 2.1 Å between their mean heights. The plane there that the fewest bonds between the leads' atoms cross has 68% as many as in the lower crystal, counting a bond as fading from 2.72 to 3.04 Å."], "structure": {"about": "The relaxed slab. Its first 18 atoms and its next 18 are perfect crystal, which the lower and the upper lead continue.", "cell_A": [[8.1127, 0.0, 0.0], [-4.0563, 7.0258, 0.0], [0.0, 0.0, 33.0]], "atoms_A": [["Ru", 0.0, 0.0, 8.631], ["Ru", -1.352, 2.342, 8.631], ["Ru", -2.704, 4.684, 8.631], ["Ru", 2.704, 0.0, 8.631], ["Ru", 1.352, 2.342, 8.631], ["Ru", 0.0, 4.684, 8.631], ["Ru", 5.408, 0.0, 8.631], ["Ru", 4.056, 2.342, 8.631], ["Ru", 2.704, 4.684, 8.631], ["Ru", -2.704, 6.245, 6.5], ["Ru", 0.0, 1.561, 6.5], ["Ru", -1.352, 3.903, 6.5], ["Ru", 0.0, 6.245, 6.5], ["Ru", 2.704, 1.561, 6.5], ["Ru", 1.352, 3.903, 6.5], ["Ru", 2.704, 6.245, 6.5], ["Ru", 5.408, 1.561, 6.5], ["Ru", 4.056, 3.903, 6.5], ["Ru", 1.351, 2.344, 23.773], ["Ru", -0.001, 4.686, 23.773], ["Ru", 2.703, 0.002, 23.773], ["Ru", 4.055, 2.344, 23.773], ["Ru", 2.703, 4.686, 23.773], ["Ru", 5.407, 0.002, 23.773], ["Ru", -1.354, 2.344, 23.773], ["Ru", -2.706, 4.686, 23.773], ["Ru", -0.001, 0.002, 23.773], ["Ru", -0.001, 3.125, 25.904], ["Ru", -1.354, 5.467, 25.904], ["Ru", 1.351, 0.783, 25.904], ["Ru", 2.703, 3.125, 25.904], ["Ru", 1.351, 5.467, 25.904], ["Ru", 4.055, 0.783, 25.904], ["Ru", 5.407, 3.125, 25.904], ["Ru", 4.055, 5.467, 25.904], ["Ru", 6.759, 0.783, 25.904], ["Ru", -2.698, 6.254, 15.082], ["Ru", 0.108, 1.503, 15.004], ["Ru", -1.353, 4.03, 15.007], ["Ru", -0.008, 6.254, 15.082], ["Ru", 2.703, 1.557, 15.082], ["Ru", 1.271, 3.861, 14.992], ["Ru", 2.703, 6.339, 14.994], ["Ru", 5.299, 1.503, 15.004], ["Ru", 4.136, 3.861, 14.992], ["Ru", 0.005, -0.005, 12.899], ["Ru", -1.353, 2.343, 12.864], ["Ru", -2.706, 4.693, 12.899], ["Ru", 2.704, 0.0, 12.875], ["Ru", 1.361, 2.34, 12.898], ["Ru", 0.001, 4.693, 12.899], ["Ru", 5.402, -0.005, 12.899], ["Ru", 4.047, 2.34, 12.898], ["Ru", 2.704, 4.685, 12.861], ["Ru", -2.703, 6.247, 10.757], ["Ru", -0.001, 1.563, 10.763], ["Ru", -1.352, 3.904, 10.764], ["Ru", -0.002, 6.247, 10.757], ["Ru", 2.704, 1.56, 10.757], ["Ru", 1.352, 3.905, 10.743], ["Ru", 2.704, 6.246, 10.743], ["Ru", 5.409, 1.563, 10.763], ["Ru", 4.056, 3.905, 10.743], ["Ru", 0.079, 3.168, 17.411], ["Ru", -1.353, 5.472, 17.322], ["Ru", 1.358, 0.775, 17.322], ["Ru", 2.703, 2.999, 17.397], ["Ru", 1.242, 5.526, 17.4], ["Ru", 4.048, 0.775, 17.322], ["Ru", 5.327, 3.168, 17.411], ["Ru", 4.164, 5.526, 17.4], ["Ru", 6.76, 0.689, 17.41], ["Ru", 1.349, 2.335, 19.505], ["Ru", -0.01, 4.688, 19.506], ["Ru", 2.703, 0.003, 19.528], ["Ru", 4.057, 2.335, 19.505], ["Ru", 2.703, 4.686, 19.54], ["Ru", 5.401, 0.008, 19.505], ["Ru", -1.353, 2.344, 19.542], ["Ru", -2.696, 4.688, 19.506], ["Ru", 0.005, 0.008, 19.505], ["Ru", -0.002, 3.124, 21.661], ["Ru", -1.353, 5.468, 21.647], ["Ru", 1.352, 0.781, 21.647], ["Ru", 2.703, 3.124, 21.64], ["Ru", 1.352, 5.465, 21.64], ["Ru", 4.054, 0.781, 21.647], ["Ru", 5.407, 3.124, 21.661], ["Ru", 4.054, 5.465, 21.64], ["Ru", 6.759, 0.782, 21.661], ["B", 2.703, 4.686, 16.211], ["B", -1.353, 2.343, 16.192]]}, "run_times": ["r²SCAN relaxation of a bulk crystal, in our DFT code (2 atoms): 7 s on 8 vCPUs (AMD EPYC).", "r²SCAN relaxation of the bulk crystals on their common plane lattice, in our DFT code (2 atoms): 11 s on 8 vCPUs (AMD EPYC).", "search for the stack's forms with the learned potentials PET-MAD-XS and PET-MAD, 4 runs (91 to 92 atoms): 940 to 1,825 s each on 16 vCPUs (AMD EPYC, Intel Xeon).", "r²SCAN relaxation of the stack, in our DFT code, 13 runs (90 to 92 atoms): 205 to 703 s each on 16 vCPUs (AMD EPYC, AMD EPYC 9755, AMD EPYC 9R45, Intel Xeon, Intel Xeon 6975P-C).", "r²SCAN single point of a strained bulk crystal, in our DFT code (2 atoms): 19 s on 8 vCPUs (AMD EPYC).", "r²SCAN single point, in our DFT code, 5 runs (46 to 92 atoms): 801 to 2,873 s each on 16 vCPUs (AMD EPYC 9755, Intel Xeon, Intel Xeon 6975P-C).", "search for the weakest cut with the learned potentials PET-MAD-XS and PET-MAD, 2 runs (92 atoms): 158 to 205 s each on 16 vCPUs (AMD EPYC).", "r²SCAN relaxation of one of the parted halves, in our DFT code, 12 runs (45 to 47 atoms): 48 to 124 s each on 16 vCPUs (AMD EPYC, Intel Xeon).", "PBEsol relaxation of a bulk crystal, in our DFT code (2 atoms): 10 s on 8 vCPUs (AMD EPYC).", "PBEsol single point, in our DFT code, 3 runs (46 to 92 atoms): 222 to 1,003 s each on 16 vCPUs (Intel Xeon).", "RPBE relaxation of a bulk crystal, in our DFT code (2 atoms): 7 s on 8 vCPUs (AMD EPYC).", "RPBE single point, in our DFT code, 3 runs (46 to 92 atoms): 252 to 643 s each on 16 vCPUs (AMD EPYC, Intel Xeon).", "r²SCAN transmission in our DFT code, 3 runs (190 to 191 atoms): 107 to 124 s each on one H100.", "PBEsol transmission in our DFT code (191 atoms): 101 s on one H100.", "LAK transmission in our DFT code (191 atoms): 131 s on one H100."]}